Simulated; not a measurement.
{"formula": "AcCr4Am3O12", "space_group": "Pm", "property": "Bader charges", "method": {"name": "r²SCAN+U (U = 1 eV on Cr), with Bader's analysis of the density", "program": "our DFT code", "known_error": "In our tests on over 100 crystals, our DFT code's and VASP's mean charges of an element differed by 0.01 e in the median, and by about 0.3 e at most, in perchlorates, where our DFT code's match a calculation with all the electrons."}, "notes": ["Sites are numbered by element in the order of the structure's list, and are given only where an element's atoms differ by 0.05 e or more.", "A Bader charge is not an oxidation state: in a salt it's usually smaller, and in an alloy it also counts how the atoms share the space.", "Our own script averages the atoms' charges, and gives any maximum of the density on a bond between two like atoms of a non-metal or metalloid to those atoms.", "The values leave out spin–orbit coupling.", "The remaining notes are on the crystal's structure and ground state.", "Nearly all the compounds of Am from which the hull is built are copies of like elements' compounds, so a missing competing phase is likelier than usual.", "A partly filled 5f shell has several states in r²SCAN, and a calculation can end in one that is up to 0.1 eV per atom above the lowest, with another gap and another ranking of the magnetic orders. In our tests against measurement, r²SCAN bound trivalent americium too weakly, by about 0.8 eV for each Am atom, and tetravalent by 0.4. So it can make americium divalent where it really isn't.", "The ground state's moments on americium are the spins alone, without the orbital moments that spin–orbit coupling brings. In trivalent americium, the usual kind, the orbital moment cancels the spin, so americium may really have no moment.", "r²SCAN puts the filled 5f levels of americium too high and the empty ones too low, so the real gap may be much wider than r²SCAN's, as it was by 1.5 to 2 eV in our tests of three dioxides.", "r²SCAN+U can choose the wrong magnetic order, or give one to a crystal that really has none."], "values": {"mean_charges_e": {"Cr": 1.85, "Ac": 2.26, "Am": 2.08, "O": -1.33}, "charges_of_unlike_sites_e": {"O1": -1.36, "O2": -1.35, "O3": -1.3, "O4": -1.31, "O5": -1.33, "O6": -1.32, "O7": -1.31, "O8": -1.33}, "mean_basin_volumes_Å3": {"Cr": 7.4, "Ac": 18.9, "Am": 16.8, "O": 11.2}}, "structure": {"cell": {"a": 5.458, "b": 7.808, "c": 5.48, "beta": 89.74}, "sites": [["Cr", "2c", 0, 0.2537, 0], ["Cr", "2c", 0.4989, 0.2539, 0.4984], ["Ac", "1a", 0.0045, 0, 0.4753], ["Am", "1a", 0.5006, 0, 0.9669], ["Am", "1b", 0.4988, 0.5, 0.0293], ["Am", "1b", 0.9985, 0.5, 0.5337], ["O", "1a", 0.5406, 0, 0.5217], ["O", "1a", 0.9339, 0, -0.0021], ["O", "1b", 0.0649, 0.5, 0.9925], ["O", "1b", 0.4327, 0.5, 0.474], ["O", "2c", 0.2039, 0.2354, 0.7043], ["O", "2c", 0.3032, 0.2179, 0.1952], ["O", "2c", 0.7009, 0.2838, 0.7977], ["O", "2c", 0.7982, 0.2853, 0.298]], "relaxed_in": "r²SCAN+U (U = 1 eV on Cr)", "starting_structure": "a guess, made by putting other elements into another crystal's structure, with its cell estimated from like compounds, by learned potentials and a fit to DFT's volumes"}, "ground_state": {"method": "r²SCAN+U", "program": "our DFT code", "energy_above_hull_meV_per_atom": 13, "magnetic_order": "ferrimagnetic"}, "run_times": {"this_property": ["Our DFT code, r²SCAN+U single point with Bader charges (20 atoms, 168 k-points, spin-polarised): 3.6 min on 16 vCPUs (Intel Xeon)."]}}